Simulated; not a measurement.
{"material": "amorphous Si₅₀Y₂₉La₂₁ oxide", "nominal_atomic_percent": {"La": 7.64, "O": 63.64, "Si": 18.18, "Y": 10.55}, "how_its_cells_were_made": "The learned potential PET-MAD-S 1.6 cooled 6 melts of about 99 atoms (starting temperature 3900 to 4300 K) at 86 to 95 K/ps, with its pressure corrected to DFT's, to 45% of their starting temperature, and then to 300 K in a few ps. VASP, in r²SCAN+rVV10 without spin, then relaxed each glass's atoms and volume at 0 K. Springs kept the hot anions from pairing. So fast a quench leaves more disorder than a real glass has, and the composition may really crystallise or unmix.", "cell": "Number 4 of 6. One cell's values scatter about the glass's.", "atoms_in_the_cell": {"La": 7, "O": 63, "Si": 18, "Y": 11}, "structure": {"method": "A learned potential's quench, last relaxed in r²SCAN+rVV10 by our DFT code.", "cubic_cell_side_angstrom": 11.03, "positions_angstrom": {"La": [[5.14, 9.17, 0.54], [8.22, 8.79, 5.82], [7.46, 3.25, 0.26], [2.25, 6.89, 9.86], [4.92, 3.32, 3.53], [4.45, 3.82, 8.04], [0.81, 9.91, 0.45]], "O": [[6.99, 8.17, 1.5], [4.05, 7.06, 0.72], [5.23, 9.39, 9.15], [10.84, 9.52, 3.43], [8.03, 10.51, 7.65], [3.41, 1.42, 3.36], [0.4, 5.39, 3.69], [1.88, 0.81, 7.52], [2.6, 3.83, 4.13], [2.34, 10.22, 2.28], [6.63, 5.6, 0.62], [7.14, 10.33, 10.89], [6.07, 10.97, 5.23], [8.41, 4.29, 6.7], [4.73, 0.37, 7.48], [2.99, 4.6, 9.45], [7.86, 4.91, 9.54], [10.25, 0.98, 7.92], [0.95, 7.65, 0.72], [5.66, 2.41, 1.48], [10.5, 7.5, 5.75], [0.27, 5.29, 10.45], [1.68, 8.72, 6.57], [0.6, 3.0, 8.56], [0.18, 2.91, 5.99], [9.26, 9.43, 0.88], [1.17, 11.02, 4.93], [8.58, 2.12, 2.21], [5.99, 6.9, 9.39], [3.93, 7.52, 7.82], [2.51, 6.39, 4.96], [1.07, 1.09, 10.07], [3.57, 7.99, 3.15], [7.86, 6.2, 4.95], [2.42, 9.28, 9.81], [4.06, 0.47, 0.81], [7.06, 2.36, 4.47], [4.94, 10.37, 2.9], [7.29, 4.24, 2.69], [10.27, 9.49, 7.22], [2.49, 3.66, 6.85], [4.51, 2.24, 5.71], [8.3, 6.73, 7.39], [9.36, 3.47, 4.28], [4.88, 5.83, 3.15], [6.19, 8.46, 4.29], [6.18, 8.24, 6.92], [9.43, 0.21, 5.01], [6.75, 1.82, 7.14], [9.71, 10.21, 9.71], [3.2, 2.93, 0.74], [9.96, 0.65, 0.78], [5.2, 2.17, 9.98], [8.41, 7.27, 10.46], [0.24, 7.49, 8.47], [10.8, 3.21, 1.22], [3.93, 9.44, 5.29], [2.4, 5.72, 2.31], [9.14, 6.9, 1.93], [0.19, 5.19, 7.23], [5.84, 5.41, 6.55], [10.99, 1.23, 3.08], [8.2, 1.31, 10.17]], "Si": [[5.26, 9.8, 4.41], [0.92, 3.77, 7.14], [8.5, 8.04, 0.93], [8.07, 3.07, 3.46], [8.73, 10.87, 10.94], [4.48, 2.05, 0.43], [2.0, 5.28, 3.9], [10.77, 10.98, 4.13], [0.24, 8.19, 7.01], [7.47, 5.62, 6.49], [5.42, 8.0, 8.31], [0.74, 1.33, 8.52], [9.54, 10.56, 8.16], [7.15, 6.18, 10.26], [10.17, 1.86, 1.84], [5.54, 1.12, 6.28], [3.75, 6.69, 2.25], [3.58, 0.17, 2.4]], "Y": [[0.05, 5.93, 1.52], [1.43, 3.35, 10.66], [10.04, 5.32, 5.32], [7.01, 6.41, 2.83], [9.84, 5.86, 8.84], [1.8, 8.9, 4.25], [3.1, 9.91, 7.83], [4.53, 7.18, 5.51], [6.44, 0.38, 8.99], [2.19, 1.9, 5.27], [8.8, 2.1, 6.09]]}}, "density": {"method": "The volume that VASP's r²SCAN+rVV10 gave after the learned potential's quench.", "known_error": "It was 4% from the measured density (root mean square) in 45 oxide glasses and dense films.", "g_per_cm3": 4.29}, "thermal_conductivity": {"method": "Calculated by the harmonic theory of Allen and Feldman, in r²SCAN+rVV10 without spin, by our plane-wave PAW DFT code. That relaxed the cell's atoms again at its volume, to 0.003 eV/Å, and found its force constants by perturbation theory, at 500 eV and Γ. They were interpolated to 4×4×4 wavevectors, with the long-ranged forces of the Born charges. A mode's diffusivity sums its couplings to the others by the heat flux, and we gave that sum's delta function a Gaussian's standard deviation of 1.2 meV, which is four spacings of the lower half of the modes. The modes have Bose–Einstein statistics, and the structure is frozen at every temperature. Anharmonicity, the long free paths of sound waves, any electrons' heat and a film's interfaces are left out.", "known_error": "It usually reads low, and it failed its check on films. For about 55 bulk oxide glasses at room temperature, it gave a median 0.8 of the measured value, and 0.65 to 1.1 for eight in ten. About a quarter of those were measured as diffusivities, which we multiplied by our own heat capacities. For 19 oxide and nitride films the median was 0.8 too, but that range was 0.5 to 1.6, and it predicted the changes between one laboratory's films no better than assuming none. In–Zn and In–Ga–Zn oxides read 0.45 to 0.75, and no oxide of Hf or Zr could be checked. Other temperatures are nearly unchecked, and the cold values can be much lower still, as Si₃N₄'s was at 100 K.", "at_300_k_w_per_m_k": 0.676, "along_x_y_and_z_at_300_k_w_per_m_k": [0.627, 0.71, 0.69], "by_temperature_w_per_m_k": {"100 K": 0.369, "150 K": 0.493, "200 K": 0.577, "250 K": 0.634, "300 K": 0.676, "400 K": 0.731, "500 K": 0.763, "600 K": 0.784}}, "dielectric_response": {"method": "Perturbation theory in r²SCAN+rVV10 by our DFT code, on a shifted 2×2×2 mesh, with the ions' part from the harmonic modes at Γ. One soft mode can dominate that part in a cell.", "known_error": "These weren't themselves checked against measurements. In 356 oxide cells both constants were a median 2% above those of a method in VASP, whose static constant erred by about 25% against measured oxides. That one was 1.6 to 1.8 times too high for five of nine films with much La or Zr, and only 0.4 to 0.6 of the four highest measured constants, those of Nb₂O₅, SrTa₂O₆, LaLuO₃ and a bismuth borate.", "electronic_dielectric_constant": 3.2, "static_dielectric_constant": 13.3, "mean_born_charges_e": {"La": 4.01, "O": -2.0, "Si": 3.18, "Y": 3.72}}, "run_times": ["r²SCAN+rVV10 relaxation, perturbation theory with a field and Allen–Feldman sums in our DFT code (99 atoms): 496 s on 16 vCPUs (AMD EPYC)."]}